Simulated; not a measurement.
{"formula": "Ge4SeS3", "space_group": "P-1", "property": "point defect", "of": {"defect": "S on Se's site"}, "method": {"name": "DD-RSH-CAM supercell at one k-point, with the atoms relaxed from where r²SCAN+rVV10 left them after a search in PBEsol, and corrected for its size, with r²SCAN+rVV10's changes of energy in a larger supercell of 144 atoms", "program": "VASP 6.6.1, with our DFT code for the band gap and the permittivities, and pydefect 0.10.1 for the correction", "known_error": "This sort of defect wasn't checked systematically, but donors' levels deeper than 0.1 eV were 0.4 eV from measured ones on average, and anion vacancies' 0.2 eV; those tests had no larger supercell and no relaxation in the hybrid."}, "notes": ["Charges from +2 to −2 were calculated, in a supercell of 64 atoms whose images lie 11.5 Å apart. There, at one mean-value k-point, away from Γ, VASP relaxed 28 defect structures with PBEsol, and then, with r²SCAN+rVV10, the best at each charge that the defect held. A relaxation stops, often at its first step in the second functional, once it is predicted to gain under 4 meV more in the first or 8 meV in the second, and that gain is counted. One that runs out of steps may have up to 50 meV left. The size correction (after Kumagai and Oba) uses a static permittivity of 17 to 21 by axis.", "An electron that might trap itself beside it wasn't sought. Only the nearest neighbours are listed, so longer bonds may be left out.", "The remaining notes are on the crystal's structure and ground state.", "The gap in r²SCAN+rVV10 is typically 20 to 30% too narrow, by our tests."], "values": {"host_band_gap_eV": 1.62, "stable_charges": [0], "transition_levels": []}, "structure": {"cell": {"a": 5.772, "b": 5.772, "c": 11.264, "alpha": 101.97, "beta": 101.65, "gamma": 101.43}, "sites": [["Ge", "2i", 0.114, 0.2517, 0.117], ["Ge", "2i", 0.2436, 0.624, 0.6295], ["Ge", "2i", 0.2426, 0.8628, 0.3712], ["Ge", "2i", 0.3783, 0.2492, 0.8776], ["Se", "2i", 0.2989, 0.2984, 0.3498], ["S", "2i", 0.194, 0.2135, 0.6569], ["S", "2i", 0.2077, 0.6945, 0.1495], ["S", "2i", 0.2967, 0.8087, 0.8512]], "relaxed_in": "r²SCAN+rVV10", "starting_structure": "an ordered model of a disordered alloy, made by putting other elements into a structure from the Materials Project or the Crystallography Open Database and relaxing it with the learned potential PET-OMat"}, "ground_state": {"method": "r²SCAN+rVV10", "program": "our DFT code", "energy_above_hull_meV_per_atom": 27, "magnetic_order": "none"}, "notes_on_the_results": {"notes": ["VASP then relaxed the perfect cell and two of the defect's structures in DD-RSH-CAM, on the same lattice but without dispersion forces. The perfect cell's atoms moved by up to 0.03 Å, which gained 0.09 eV, and the defect's structures were given the same moves beforehand. The valence-band top is the perfect cell's highest level, moved by r²SCAN's step from its k-point to the true top. The gap of 1.62 eV is DD-RSH-CAM's by our DFT code on r²SCAN's structure, plus the 0.03 eV by which relaxing widened it at the cell's k-point. DD-RSH-CAM's share of exact exchange falls from 100% at short range to 9% at long range, which is the inverse of the crystal's electronic permittivity, and is half way between at 0.4 Å.", "With r²SCAN+rVV10, VASP also relaxed the states that are stable or nearly so in a larger supercell, of 144 atoms whose images lie 15.3 Å apart, and corrected them likewise. That changed their energies by −0.01 eV at 0. DD-RSH-CAM wasn't run in that cell, and its energies at those charges are given the same changes.", "The defect is neutral at every Fermi level, with no level found in the gap. No positive state was found to be stable in the gap. No negative state was found to be stable in the gap.", "Counting from the valence-band top, the study from r²SCAN+rVV10's energies, in HSE06's gap of 1.6 eV, has no level in the gap.", "At a charge of 0, it has 3 Ge at 2.42 Å, where Se had 3 Ge at 2.53 Å.", "The defect's own relaxation in DD-RSH-CAM gained 0.03 eV at +2 and 0.00 eV at 0."]}, "run_times": {"this_property": ["Our DFT code, r²SCAN DFPT permittivity and Born charges with their ground state (16 atoms, 84 k-points, further k-points of its own for the field's response): 2.5 min on 16 vCPUs (AMD EPYC).", "Our DFT code, RPA@r²SCAN dielectric matrix at one q-point with its ground state (16 atoms, 4 k-points, 1,452 empty bands, 150 eV screening cutoff): 62 s on 16 vCPUs (AMD EPYC).", "Our DFT code, DD-RSH-CAM single point (16 atoms, 60 k-points): 3.0 min on 32 vCPUs (AMD EPYC).", "Our DFT code, DD-RSH-CAM's screened stand-in single point with band energies (16 atoms, 60 k-points, bands at 6 k-points): 7.3 min on 32 vCPUs (Intel Xeon).", "Our DFT code, r²SCAN single point, 2 runs (16 atoms): 17 s (32 k-points) and 72 s (120 k-points) on 4 vCPUs (Intel Xeon).", "Our DFT code, r²SCAN single point with band energies (16 atoms, 32 k-points, bands at 139 k-points): 3 s on one H100 GPU.", "Our DFT code, r²SCAN single point with band energies, 3 runs (16 atoms): from 23 s (32 k-points, bands at 15 k-points) to 30 s (64 k-points, bands at 4 k-points) on 4 vCPUs (Intel Xeon), summing to 81 s.", "Our DFT code, HSE06 single point with band energies (16 atoms, 60 k-points, bands at 6 k-points): 4.5 min on 32 vCPUs (AMD EPYC).", "Our DFT code, r²SCAN DFPT Γ-point phonons, permittivity and Born charges with their ground state (16 atoms, 84 k-points, further k-points of its own for the field's response): 2.9 min on 16 vCPUs (AMD EPYC).", "pydefect, finite-size charge corrections, 29 runs: 2 to 3 s each on 4 vCPUs, summing to 59 s.", "Its runs, timed or not, include those on the perfect crystal, and the semilocal search for the defect's structures."]}}